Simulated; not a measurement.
{"material": "P2₁/c Co₂Al₉(001) on Pnnm NiSb₂(101)", "family": "joints between two conductors", "design": {"substrate": "NiSb2", "film": "Co2Al9", "fit": 1}, "method": "One abrupt interface between two stoichiometric slabs in vacuum, at 0 K, with the film strained to the substrate. Indices are on the axes of each space group's standard setting. Each crystal was relaxed beforehand in r²SCAN+rVV10 in VASP. The learned potential PET-MAD ranked its faces and endings, and with D3 chose the arrangement, and but for magnetic metals and some other magnets set the film's thinning and inner displacements and each slab's far face, which DFT holds as they are. r²SCAN+rVV10 in our DFT code (PAW, 480 eV, dipole correction) relaxed up to 6 Å on each side of the interface, and the same atoms of each slab alone, for up to three pairs of endings. The values are those of the pair with the highest work of separation less the cost of its two cuts, which is the potential's less what the bare slabs gain in DFT.", "check_against_measurements": {"summary": "The works were compared with published values for 30 pairs. The 6 pairs of solid elements, whose values rest on estimated surface energies, were 0.27 J/m² off (root mean square), but the 24 of a metal on a carbide, nitride or boride, mostly measured as liquid drops and then raised by 28% (the median by which the solid metals' calculated surface energies exceed their liquids' measured surface tensions), were 1.3 J/m² too high on average, and their differences hardly beat predicting none (1.15 against 1.26 J/m²). The work functions of 41 faces, nearly all of elements, were 0.31 eV off, and 0.11 eV too low on average. Works between other compounds, and the distance, are unchecked. About a fifth of the library was added after this comparison: most of its magnets, ordered alloys and semimetals, every crystal of over 24 atoms, and those with Pr, Nd or a noble gas.", "properties": {"work of separation": {"bar": "missed, with an error in a change of 1.18 J/m², against a bar of 0.45 and 1.44 for predicting no change", "least_change_taken_as_resolved": "1.45 J/m²"}, "contact potential": {"bar": "missed, with an error in a change of 0.41 eV, against a bar of 0.30 and 0.82 for predicting no change", "least_change_taken_as_resolved": "0.45 eV"}}}, "warnings": ["Nothing tests how far the two crystals would react in time, or whether this interface could be grown. Other faces, endings or oxygen contents can give very different values."], "caution": "Some of these results are doubtful; see the notes after them.", "substrate": {"formula": "NiSb2", "space_group": "Pnnm", "lattice_lengths_A": [5.172, 6.294, 3.848], "face": "(101)", "cells_in_the_ending": 1, "outer_planes_before_relaxing": "Sb₂, Ni₂ at 0.7 Å, Sb₂ at 1.4 Å", "on_the_relaxed_bare_face": "each element's outermost atom lies at a depth of 0.0 Å for Sb and 0.8 Å for Ni", "bare_work_function_eV": 4.68}, "film": {"formula": "Co2Al9", "space_group": "P2_1/c", "lattice_lengths_A": [6.127, 6.216, 8.448], "face": "(001)", "cells_in_the_ending": 1, "outer_planes_before_relaxing": "Co, Al₂ at 0.5 Å, Al₂ at 0.9 Å, Co at 1.4 Å", "on_the_relaxed_bare_face": "each element's outermost atom lies at a depth of 0.0 Å for Co and 0.1 Å for Al", "note": "The lattice lengths are the unstrained crystal's, and the bare levels the strained film's.", "bare_work_function_eV": 4.42}, "fit": "1 cell of Co₂Al₉(001) on 1 of NiSb₂(101), with [100] along [010], in 40.6 Å² and 57 atoms; the film is strained by +3.7% and +2.7% in the plane and −1.4% along its normal", "values": {"work_of_separation_J_per_m2": 2.04, "shortest_distance_across_A": 2.41, "contact_potential_eV": -0.26}, "standard_errors": {}, "definitions": {"work_of_separation_J_per_m2": "The energy to part the interface into two relaxed slabs, with the film still strained.", "shortest_distance_across_A": "The shortest distance between an atom of the substrate and one of the film.", "contact_potential_eV": "The film's work function less the substrate's, on the bare faces that join."}, "search": ["the learned potential PET-MAD, with D3's dispersion, relaxed 32 placings of 2 pairs of endings, and has a work of separation of 2.34 J/m² for this one", "NiSb₂ ends, before relaxing and in one cell of its face, in Sb₂, Ni₂ at 0.7 Å, Sb₂ at 1.4 Å", "Co₂Al₉ ends, before relaxing and in one cell of its face, in Co, Al₂ at 0.5 Å, Al₂ at 0.9 Å, Co at 1.4 Å"], "other_endings": ["in the same DFT with Co₂Al₉ ending in Al, Al₃ at 0.4 Å, Al at 0.7 Å, Co at 1.8 Å, which ranks 0.35 J/m² behind: contact potential −0.50 eV and work of separation 1.71 J/m², with a bare work function of 4.17 eV for Co₂Al₉ and Al–Ni nearest across (its joined cell's furthest atom, of Sb, moved 0.58 Å)"], "bonding": "shortest distance across 2.41 Å (Al–Ni, the film's atom first); contacts within 1.17 times their covalent radii and 0.7 Å of both atoms' shortest: Al–Ni 9.9 per nm² at 2.41–2.53 Å, Co–Sb 9.9 per nm² at 2.50–3.04 Å, Co–Ni 4.9 per nm² at 2.65–2.80 Å, Al–Sb 9.9 per nm² at 2.78–3.00 Å", "structure": {"cell_A": [[6.294, 0.0, 0.0], [0.0, 6.446, 0.0], [0.0, 0.0, 35.84]], "symbols": "Sb Sb Ni Ni Sb Sb Sb Sb Ni Ni Sb Sb Sb Sb Ni Ni Sb Sb Sb Sb Ni Ni Sb Sb Al Al Al Al Al Co Al Al Al Al Co Al Al Al Al Al Co Al Al Al Al Co Al Al Al Al Al Co Al Al Al Al Co", "substrate_atoms": 24, "positions_from_the_learned_potential_A": [[2.21, 5.51, 6.62], [0.94, 2.29, 6.62], [0.05, 0.08, 7.41], [3.09, 3.31, 7.41], [4.01, 0.98, 7.79], [5.43, 4.2, 7.8], [2.24, 3.59, 9.69], [0.9, 0.37, 9.69], [6.27, 4.51, 10.28], [3.16, 1.29, 10.28], [4.03, 5.44, 10.97], [5.41, 2.21, 10.97], [2.24, 1.41, 12.68], [0.87, 4.63, 12.69], [0.01, 2.33, 13.42], [3.12, 5.57, 13.35], [4.01, 3.27, 13.92], [5.38, 0.03, 13.93], [2.35, 6.0, 15.99], [1.09, 2.58, 15.91], [0.4, 0.59, 17.43], [3.32, 3.68, 16.35], [4.32, 1.46, 17.06], [5.59, 4.84, 16.47], [3.0, 5.9, 29.22], [5.65, 0.82, 29.14], [1.68, 2.16, 29.14], [4.28, 3.47, 29.05], [0.53, 4.65, 28.76], [3.65, 1.41, 27.9], [1.44, 0.39, 27.16], [4.62, 5.64, 27.13], [5.82, 2.44, 26.94], [2.62, 3.56, 26.9], [0.48, 4.66, 26.34], [3.6, 1.45, 25.41], [6.12, 0.2, 24.99], [2.28, 5.42, 24.97], [4.76, 4.16, 24.94], [0.98, 2.96, 24.64], [4.11, 6.19, 23.63], [1.95, 0.89, 23.14], [5.02, 1.98, 23.12], [6.26, 5.18, 22.77], [3.09, 4.08, 22.72], [0.91, 2.97, 22.24], [3.98, 6.19, 21.25], [0.24, 0.96, 20.99], [2.71, 2.18, 20.85], [5.18, 3.41, 20.87], [1.48, 4.67, 20.53], [4.56, 1.42, 19.53], [2.37, 0.27, 18.98], [5.62, 5.62, 19.16], [0.53, 2.55, 18.83], [3.54, 3.73, 18.74], [1.4, 4.67, 18.06]], "relaxed_positions_A": [[2.21, 5.51, 6.62], [0.94, 2.29, 6.62], [0.05, 0.08, 7.41], [3.09, 3.31, 7.41], [4.01, 0.98, 7.79], [5.43, 4.2, 7.8], [2.24, 3.59, 9.69], [0.9, 0.37, 9.69], [6.27, 4.51, 10.28], [3.16, 1.29, 10.28], [4.03, 5.44, 10.97], [5.41, 2.21, 10.97], [2.24, 1.43, 12.69], [0.83, 4.66, 12.72], [-0.02, 2.35, 13.39], [3.1, 5.58, 13.33], [3.99, 3.29, 13.94], [5.34, 0.07, 13.95], [2.34, 5.95, 16.05], [1.08, 2.55, 15.94], [0.39, 0.55, 17.48], [3.33, 3.63, 16.38], [4.32, 1.42, 17.11], [5.58, 4.8, 16.55], [3.0, 5.86, 29.33], [5.64, 0.79, 29.25], [1.68, 2.13, 29.25], [4.28, 3.43, 29.16], [0.53, 4.62, 28.87], [3.64, 1.38, 28.01], [1.44, 0.35, 27.27], [4.62, 5.6, 27.24], [5.82, 2.4, 27.05], [2.62, 3.52, 27.01], [0.47, 4.62, 26.45], [3.59, 1.41, 25.52], [6.12, 0.17, 25.1], [2.28, 5.38, 25.08], [4.76, 4.12, 25.05], [0.98, 2.92, 24.75], [4.1, 6.16, 23.74], [1.94, 0.84, 23.24], [5.01, 1.96, 23.2], [6.26, 5.15, 22.87], [3.1, 4.03, 22.83], [0.92, 2.92, 22.34], [4.0, 6.14, 21.33], [0.23, 0.93, 21.08], [2.73, 2.13, 20.94], [5.19, 3.37, 20.94], [1.48, 4.62, 20.6], [4.55, 1.38, 19.6], [2.37, 0.23, 19.02], [5.62, 5.58, 19.22], [0.54, 2.5, 18.9], [3.52, 3.68, 18.79], [1.38, 4.63, 18.13]], "largest_force_eV_per_A": 0.017}, "notes_on_the_results": {"warnings": ["The joined cell has rearranged, moving an atom of Ni in NiSb₂ by 1.2 Å, and another search could end elsewhere."]}, "run_times": ["structure search with the learned potential PET-MAD and D3 (57 atoms): 298 s on 16 vCPUs (AMD EPYC).", "r²SCAN+rVV10 relaxation of a slab in our DFT code, 5 runs (24 to 57 atoms): 40 to 167 s each on 16 vCPUs (AMD EPYC, Intel Xeon).", "r²SCAN+rVV10 single point of a slab in our DFT code, 5 runs (24 to 57 atoms): 22 to 127 s each on 16 vCPUs (AMD EPYC)."]}